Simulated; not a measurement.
{"film": "amorphous In–Ga–Zn oxide (In:Ga:Zn = 3:1:1)", "defect": "one or two trapped holes", "method": "Plane-wave PAW DFT in our DFT code, at the one k-point (¼, ¼, ¼) and at the film's own fixed lattice. r²SCAN found the structures, with the middle of a smooth cutoff at 330 eV in the searches and then at 540 eV. HSE06, DD-PBE0 and HISS are single points at those structures, at 510 eV. DD-PBE0 has 1/ε∞ = 0.26 of exact exchange, by the film's calculated ε∞, and HISS is a double range-separated hybrid. An even number of electrons was relaxed without spin, and then tested for a lower magnetic state in r²SCAN, but not in the hybrids. \"HSE06, relaxed\" is no single point, but has each structure converged again in HSE06. At each charge DFT relaxed starting structures about the site. Where a first round of those gave a form of the wanted sort, with an even number of electrons, a learned potential proposed more. The lowest form of that sort was taken, which needn't be the lowest in the cell. Where hops were searched, it then settled, step by step, into any lower minimum that it reaches with its charge kept, either over less than 0.2 eV or, if that minimum is no hop away, by a way no higher than its lowest hop. The film wasn't annealed about it. No atom comes or goes, and charge 0 is the perfect film. At +2 two O are bonded, as a peroxide. The first starts lay within about 3.5 Å of the chosen O, and were followed wherever they relaxed to. At +1 one hole is trapped, within 4.2 Å of the chosen O, and may lie on other atoms. A single hole counts as trapped if two atoms have at least 0.45 of its spin in r²SCAN, by Hirshfeld's moments. r²SCAN tends to spread a hole, and to distort the film too little about it. It may find none where a hybrid would, and the hybrids' single points may bind one too weakly. That, or a missed form, would make the correlation energy U too low. So a hole was also relaxed in HSE06 directly, with the metals pushed back from one O near the defect, and the spin set there. It began from r²SCAN's lowest minimum, or from the form with no hole, and r²SCAN's starts may include its result. In \"HSE06, relaxed\", levels and comparisons between sites take the lower of the two forms, unless that hole went over 4.2 Å away. Where it's over 0.1 eV the lower, those comparisons leave out the other methods' values that involve this charge, as a film's means always do. They leave out those values in every method where HSE06's hole didn't stay at the defect, and r²SCAN's lies over 0.2 eV above one that spread or went elsewhere. A formation energy has the Fermi level at the same method's conduction edge and has Kumagai and Oba's correction for a charge's images. A level (q/q′) is the Fermi level at which those charges' lowest forms tie. Unless they say otherwise, levels are counted from the same method's conduction edge in the perfect cell, with its atoms at rest, so a positive one is in the band. The valence edge is that cell's highest filled level, and a level under it means that the holes would rather be in the band. Two charges' forms may lie at different places, and what is calculated from both then includes the energy of that move. A site that has no such form, as one that traps nothing, has no value. Two sites that lead to one form count once. Each quantity is over the sites that have it in all the methods shown, if there are at least four, and a method that lacks over a fifth of its sites isn't shown. Any groups are by the metals about the defect's anion, or for a level or a filling about the O that was taken out.", "film's_making": "The film is modelled by 8 cubic, periodic and stoichiometric cells of 168 atoms, with no surface and no hydrogen of their own. A learned potential cooled each from a melt, at 10 K/ps from 1,900 to 700 K, at no pressure. r²SCAN relaxed the cells to zero pressure, though a cube keeps a shear stress of about 1 GPa, and aged them: it put a vacancy (neutral, and +2) or a proton at each O, or a hydride beside each metal atom, relaxed, undid that and relaxed again, and kept any form that was over 0.04 eV lower with no O–O or metal–metal bond. A wider search can still find lower ones. A sputtered or ALD film isn't made so, and its structure may differ.", "known_errors": {"levels": "At 30 sites of ten such defects in three compositions, r²SCAN's search was repeated with up to twice the starts and other random shakes. Of their 55 forms, 51 kept their energy within 0.05 eV. The other four differed by 0.3 to 0.5 eV (20 to 35% of r²SCAN's mean gap), two each way, so a search can miss a lower form. In cells four times as large, relaxed again in r²SCAN at the lower cutoff and with no new search, 55 formation energies moved by 0.13 eV, and 39 levels by 0.12 (root mean squares; both about 9% of that gap). Those of charged added O, of two holes and of two trapped electrons moved by up to 0.5. One lone hole spread further there. At the same structures, 16 r²SCAN levels differed in VASP by 0.04 eV, and 47 formation energies by 0.08 (root mean squares; 3 and 6% of that gap). From each method's conduction edge, 27 two-electron levels of added O, and of N, F or Cl in an O's place, lay on average 0.60 eV higher in r²SCAN than in the RPA with G₀W₀'s edge, and 0.42 higher in HSE06 (20 and 14% of G₀W₀'s gap). DD-PBE0's and HISS's differed from the RPA's by 2 and 4% of it (root mean squares)."}, "lab_check": {"levels": "No energy or level of this defect in an amorphous film was compared with a measurement, so those and their trends with composition are unchecked. We found no sound measured energy of a peroxide of In, Ga or Zn. In crystals, the enthalpies of making Li₂O₂, SrO₂ and BaO₂ from their metals' oxides and O₂ were compared with measured ones, at 298 K and with r²SCAN's harmonic modes. HSE06's were too high by 0.29 eV for each added O (a root mean square; 49% of their size), which misses our bar of 0.2 eV, DD-PBE0's by 49%, HISS's by 41% and r²SCAN's by 27%. HSE06's changes between metals were off by 17% of the measured changes, within our bar of 50%. In crystalline β-Ga₂O₃ a spin resonance is put down to a hole that traps itself on one O, though that is disputed. r²SCAN's search found none there, which is a miss. HSE06's direct relaxation was added after that, and so doesn't count, but traps one, with its level 0.14 eV (3% of the gap) over the valence edge. HSE06's gap of amorphous InGaZnO₄ is 21% under measured ones, and DD-PBE0's and HISS's are 8 to 9% over."}, "density_g/cm³": 6.27, "sites": "8 in 8 cells, each an O that was chosen for having the largest share of its cell's highest filled level in r²SCAN", "mean_gap_eV": {"r²SCAN": 1.16, "HSE06": 2.22, "DD-PBE0": 3.0, "HISS": 3.12, "HSE06, relaxed": 2.3}, "sites_with_a_form_from_r²SCAN's_search,_by_charge": {"+2": 8, "+1": 7}, "the level (+2/0) from the conduction edge, in eV": {"sites": 8, "mean": {"r²SCAN": -1.2, "HSE06": -1.36, "DD-PBE0": -1.7, "HISS": -1.83, "HSE06, relaxed": -1.38}, "standard_deviation": {"r²SCAN": 0.15, "HSE06": 0.16, "DD-PBE0": 0.16, "HISS": 0.18, "HSE06, relaxed": 0.16}, "least": {"r²SCAN": -1.42, "HSE06": -1.59, "DD-PBE0": -1.95, "HISS": -2.16, "HSE06, relaxed": -1.63}, "most": {"r²SCAN": -0.92, "HSE06": -1.06, "DD-PBE0": -1.41, "HISS": -1.51, "HSE06, relaxed": -1.09}}, "the level (+2/+1) from the conduction edge, in eV": {"sites": 8, "mean": {"HSE06, relaxed": -1.06}, "standard_deviation": {"HSE06, relaxed": 0.24}, "least": {"HSE06, relaxed": -1.46}, "most": {"HSE06, relaxed": -0.85}}, "the level (+1/0) from the conduction edge, in eV": {"sites": 8, "mean": {"HSE06, relaxed": -1.69}, "standard_deviation": {"HSE06, relaxed": 0.24}, "least": {"HSE06, relaxed": -1.95}, "most": {"HSE06, relaxed": -1.2}}, "the level (+2/0) over the valence edge, in eV": {"sites": 8, "mean": {"r²SCAN": -0.04, "HSE06": 0.86, "DD-PBE0": 1.3, "HISS": 1.29, "HSE06, relaxed": 0.92}, "standard_deviation": {"r²SCAN": 0.08, "HSE06": 0.11, "DD-PBE0": 0.12, "HISS": 0.15, "HSE06, relaxed": 0.11}, "least": {"r²SCAN": -0.19, "HSE06": 0.7, "DD-PBE0": 1.13, "HISS": 1.06, "HSE06, relaxed": 0.73}, "most": {"r²SCAN": 0.05, "HSE06": 1.02, "DD-PBE0": 1.46, "HISS": 1.53, "HSE06, relaxed": 1.08}}, "the level (+2/+1) over the valence edge, in eV": {"sites": 8, "mean": {"HSE06, relaxed": 1.23}, "standard_deviation": {"HSE06, relaxed": 0.27}, "least": {"HSE06, relaxed": 0.86}, "most": {"HSE06, relaxed": 1.63}}, "the level (+1/0) over the valence edge, in eV": {"sites": 8, "mean": {"HSE06, relaxed": 0.6}, "standard_deviation": {"HSE06, relaxed": 0.13}, "least": {"HSE06, relaxed": 0.48}, "most": {"HSE06, relaxed": 0.86}}, "the correlation energy U, which is the second electron's level less the first's, in eV": {"sites": 8, "mean": {"HSE06, relaxed": -0.63}, "standard_deviation": {"HSE06, relaxed": 0.35}, "least": {"HSE06, relaxed": -1.09}, "most": {"HSE06, relaxed": -0.13}}, "the formation energy at charge +2, in eV": {"sites": 8, "mean": {"r²SCAN": 2.4, "HSE06": 2.71, "DD-PBE0": 3.41, "HISS": 3.66, "HSE06, relaxed": 2.76}, "standard_deviation": {"r²SCAN": 0.31, "HSE06": 0.32, "DD-PBE0": 0.32, "HISS": 0.37, "HSE06, relaxed": 0.32}, "least": {"r²SCAN": 1.85, "HSE06": 2.13, "DD-PBE0": 2.81, "HISS": 3.03, "HSE06, relaxed": 2.18}, "most": {"r²SCAN": 2.83, "HSE06": 3.18, "DD-PBE0": 3.89, "HISS": 4.32, "HSE06, relaxed": 3.26}}, "the formation energy at charge +1, in eV": {"sites": 8, "mean": {"HSE06, relaxed": 1.69}, "standard_deviation": {"HSE06, relaxed": 0.24}, "least": {"HSE06, relaxed": 1.2}, "most": {"HSE06, relaxed": 1.95}}}